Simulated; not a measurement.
{"material": "amorphous Ti₀.₈B₀.₂O₁.₆₃N₀.₁₈ on monolayer WS₂", "family": "amorphous insulators on monolayer channels", "design": {"channel": "WS2", "host": "Ti", "guest": "B", "share": 0.2, "nitrogen": 0.1}, "what": "one periodic stack of amorphous Ti₀.₈B₀.₂O₁.₆₃N₀.₁₈ and monolayer WS₂, with two interfaces", "formula": "Ti36W12B9H8N9O76S24", "method": "A stack is periodic, with one perfect trigonal prismatic sheet of 12 formula units between the two faces of a film of the insulator. The film was melted and quenched alone by the learned potential PET-MAD, with every mass set to 25 u, and four hydrogens on each face, which extra anions balance (two H₂O in an oxide). Restraints kept it within 21 Å, the anions apart, and each hydrogen on an anion near its face. That potential, with D3's dispersion, laid the sheet on the film and set the stack's height. Then r²SCAN+rVV10 relaxed its atoms for up to about eight steps at Γ, and r²SCAN at one other k-point lined up the sheet and the film's middle by the potentials at their atoms. The insulator's edges are medians over 6 cells of the glass alone, which PET-MAD quenched and r²SCAN relaxed. They are from PBE0 with 1/ε∞ of exact exchange, in one snapshot of PET-MAD's zero-point and 300 K vibrations. The sheet is cut from the 2H crystal, as r²SCAN+rVV10 relaxes that. Its edges are the free sheet's in HSE06, each moved as spin–orbit coupling moves r²SCAN's. The code is our DFT code, but for the crystal, the spin–orbit shifts and the glass's ε∞, which are VASP's.", "check_against_measurements": {"summary": "This method failed its check, against 20 barriers for holes by photoemission on MoS₂ and WS₂ of one or more layers. A change of insulator was 1.31 eV off (root mean square), where 0.5 was allowed and predicting no change gives 1.28. The values were 1.0 eV off, and the worst, one each of TiO₂ and ZnO, 2.5 eV. Three changes of channel on silica were 0.95 eV off, against 0.57. Six conduction edges by internal photoemission were from 0.4 eV too low to 1.4 eV too high. These figures are from before hydrogen was tethered to the anions in the melt. The channel's gap, which the barrier for electrons subtracts, is unchecked, as are the density, the permittivity and the bonds.", "properties": {}}, "caveats": ["The barriers rest on the dipoles of the film's faces, which the potential and the assumed amount of hydrogen set, and the standard errors leave that out. The potential feels no long-range field, and nothing keeps a film unpolarised. So a stack's barriers are for the film's middle, between faces whose own can differ by 2 eV. An insulator that is grown on a sheet may meet it quite differently, and its screening of the sheet's gap isn't included.", "A stack has a gap if r²SCAN gives it over 0.3 eV at its one k-point. The others are averaged in, and the mean is unsound if they are the majority.", "By our own rule, a cell is partly crystallised if its cations' strongest Bragg peak is over half a perfect crystal's. Glassy ones have 0.15 to 0.4 of it, and some lie between.", "The hybrid's gaps of these glasses can miss those of real films by about 2 eV either way. Silica's is 9.9 eV against a measured 8.9 (Afanas'ev and Stesmans, 2000).", "The quick quench leaves defects in some films, such as molecules of water, or silicon with under four anions."], "this_stack": {"electron_barrier_ev": 0.715, "hole_barrier_ev": 1.417, "r2scan_gap_at_one_k_point_ev": 2.198}, "mean_of_all_stacks": {"electron_barrier_ev": 0.033, "hole_barrier_ev": 2.101, "percent_with_a_gap": 100.0}, "partly_crystallised": false, "strongest_bragg_peak_of_the_cations": 0.319, "closest_pair_across_without_hydrogen": {"atoms": "S–O", "angstrom": 2.8}, "hydrogens_on_no_anion": 0, "oxygens_with_two_or_more_hydrogens": 0, "quench_ps": 15.3, "structure_from_learned_potential": {"lattice_angstrom": [[10.97, 0.0, 0.0], [-5.485, 9.5, 0.0], [0.0, 0.0, 26.443]], "sites_fractional": [["W", 0.1789, 0.6572, 0.06], ["S", 0.8469, 0.3259, 0.002], ["S", 0.8462, 0.3249, 0.1191], ["W", 0.346, 0.9905, 0.0601], ["S", 0.0131, 0.6593, 0.0015], ["S", 0.0133, 0.6573, 0.1197], ["W", 0.1804, 0.1568, 0.0611], ["S", 0.8471, 0.8254, 0.0017], ["S", 0.8455, 0.8242, 0.1198], ["W", 0.3466, 0.4917, 0.0599], ["S", 0.0149, 0.1565, 0.003], ["S", 0.0136, 0.1586, 0.1199], ["W", 0.5134, 0.8246, 0.0599], ["S", 0.179, 0.4905, 0.001], ["S", 0.1804, 0.4916, 0.1192], ["W", 0.5137, 0.3247, 0.0596], ["S", 0.1792, 0.9906, 0.0016], ["S", 0.1808, 0.991, 0.12], ["W", 0.6794, 0.6579, 0.0602], ["S", 0.3451, 0.3233, 0.0011], ["S", 0.3481, 0.3255, 0.1185], ["W", 0.8462, 0.9908, 0.0609], ["S", 0.5129, 0.6579, 0.0009], ["S", 0.5123, 0.6577, 0.1191], ["W", 0.6794, 0.1574, 0.06], ["S", 0.3458, 0.824, 0.001], ["S", 0.3459, 0.8232, 0.1187], ["W", 0.8465, 0.4926, 0.0603], ["S", 0.5124, 0.1563, 0.001], ["S", 0.5136, 0.1588, 0.1186], ["W", 0.013, 0.8242, 0.061], ["S", 0.6805, 0.492, 0.0007], ["S", 0.6791, 0.4911, 0.1191], ["W", 0.014, 0.3248, 0.0605], ["S", 0.6813, 0.9918, 0.0012], ["S", 0.679, 0.9918, 0.1194], ["O", 0.8972, 0.89, 0.5358], ["O", 0.1194, 0.8038, 0.751], ["Ti", 0.0718, 0.385, 0.3168], ["Ti", 0.8075, 0.2311, 0.759], ["O", 0.1376, 0.7493, 0.863], ["Ti", 0.0922, 0.6847, 0.3005], ["B", 0.6637, 0.9624, 0.5777], ["O", 0.4245, 0.9897, 0.2233], ["N", 0.8321, 0.8139, 0.7966], ["B", 0.1193, 0.906, 0.7215], ["O", 0.9244, 0.2969, 0.8251], ["N", 0.673, 0.2702, 0.8873], ["O", 0.3629, 0.8693, 0.5132], ["O", 0.4717, 0.47, 0.3833], ["O", 0.5951, 0.3193, 0.404], ["Ti", 0.5624, 0.1296, 0.4165], ["O", 0.1226, 0.7918, 0.3576], ["Ti", 0.9996, 0.7649, 0.4135], ["O", 0.0457, 0.5656, 0.6605], ["O", 0.9332, 0.3239, 0.6047], ["Ti", 0.8685, 0.3334, 0.8874], ["Ti", 0.0543, 0.2298, 0.8654], ["N", 0.8118, 0.1835, 0.6916], ["N", 0.8875, 0.9729, 0.6999], ["O", 0.342, 0.6514, 0.4391], ["Ti", 0.2463, 0.7124, 0.3983], ["N", 0.4356, 0.6113, 0.5329], ["O", 0.9761, 0.9156, 0.4058], ["Ti", 0.4561, 0.4988, 0.7822], ["O", 0.3876, 0.8989, 0.3059], ["O", 0.7178, 0.6249, 0.575], ["Ti", 0.8025, 0.3728, 0.5957], ["Ti", 0.2312, 0.9298, 0.5201], ["O", 0.1647, 0.6253, 0.7843], ["O", 0.2011, 0.1032, 0.5122], ["O", 0.5041, 0.6865, 0.7882], ["O", 0.4984, 0.1205, 0.478], ["O", 0.1836, 0.6002, 0.3398], ["Ti", 0.4588, 0.5518, 0.4401], ["O", 0.7269, 0.1377, 0.4212], ["Ti", 0.1293, 0.6725, 0.5983], ["O", 0.4514, 0.3502, 0.5677], ["O", 0.2966, 0.7727, 0.6327], ["O", 0.8518, 0.5704, 0.7395], ["O", 0.9894, 0.5196, 0.898], ["N", 0.7864, 0.9714, 0.5978], ["O", 0.4709, 0.2867, 0.696], ["O", 0.5762, 0.9831, 0.6117], ["Ti", 0.7509, 0.9995, 0.6677], ["O", 0.3184, 0.3828, 0.2297], ["O", 0.1582, 0.0415, 0.7402], ["O", 0.0367, 0.0509, 0.5994], ["O", 0.6226, 0.9524, 0.528], ["Ti", 0.1365, 0.4504, 0.7883], ["Ti", 0.2273, 0.1303, 0.8065], ["Ti", 0.5505, 0.5266, 0.5435], ["Ti", 0.8769, 0.9803, 0.7708], ["O", 0.3776, 0.8565, 0.7409], ["O", 0.4367, 0.8716, 0.8309], ["O", 0.291, 0.014, 0.82], ["O", 0.4122, 0.0579, 0.6719], ["Ti", 0.0712, 0.0642, 0.669], ["O", 0.6791, 0.2859, 0.7589], ["B", 0.3376, 0.8958, 0.2579], ["O", 0.2, 0.3254, 0.567], ["N", 0.988, 0.4048, 0.739], ["O", 0.834, 0.402, 0.4609], ["O", 0.2027, 0.7927, 0.248], ["O", 0.7443, 0.3844, 0.2617], ["O", 0.5995, 0.537, 0.8392], ["O", 0.281, 0.4555, 0.7552], ["Ti", 0.1126, 0.0665, 0.4425], ["Ti", 0.0273, 0.6, 0.7278], ["Ti", 0.9212, 0.2511, 0.4378], ["O", 0.9127, 0.5413, 0.5617], ["N", 0.1022, 0.6584, 0.4429], ["Ti", 0.0051, 0.537, 0.494], ["O", 0.8327, 0.6025, 0.3885], ["B", 0.4138, 0.9771, 0.3482], ["Ti", 0.5185, 0.066, 0.5422], ["O", 0.6069, 0.5299, 0.7432], ["Ti", 0.4788, 0.7739, 0.4951], ["O", 0.8926, 0.6133, 0.8421], ["O", 0.5955, 0.5102, 0.4765], ["O", 0.5908, 0.7507, 0.4525], ["O", 0.7318, 0.4064, 0.653], ["Ti", 0.7761, 0.6322, 0.7972], ["O", 0.3709, 0.3019, 0.8027], ["O", 0.4141, 0.9182, 0.3947], ["Ti", 0.9932, 0.3327, 0.6709], ["O", 0.8846, 0.6599, 0.4799], ["B", 0.9069, 0.9729, 0.5758], ["N", 0.0925, 0.802, 0.5639], ["B", 0.009, 0.632, 0.8678], ["O", 0.5818, 0.8766, 0.6993], ["B", 0.3174, 0.3549, 0.2801], ["B", 0.3872, 0.1676, 0.6698], ["O", 0.0465, 0.3902, 0.4864], ["Ti", 0.8935, 0.7218, 0.544], ["O", 0.0934, 0.2476, 0.6779], ["Ti", 0.431, 0.9038, 0.6712], ["Ti", 0.2701, 0.2027, 0.5715], ["O", 0.9968, 0.3314, 0.3792], ["O", 0.0783, 0.887, 0.6731], ["O", 0.1831, 0.4047, 0.8533], ["Ti", 0.4221, 0.2854, 0.3669], ["O", 0.2587, 0.1756, 0.3989], ["O", 0.2334, 0.3795, 0.3114], ["O", 0.1682, 0.1431, 0.881], ["O", 0.6682, 0.2374, 0.5581], ["O", 0.9088, 0.634, 0.28], ["O", 0.0377, 0.1327, 0.8041], ["O", 0.1533, 0.9114, 0.4565], ["O", 0.4592, 0.1172, 0.3508], ["O", 0.2757, 0.1603, 0.6429], ["O", 0.7283, 0.0248, 0.7826], ["O", 0.9316, 0.219, 0.9137], ["O", 0.4001, 0.304, 0.2991], ["O", 0.9619, 0.2306, 0.2791], ["B", 0.8718, 0.4972, 0.2721], ["O", 0.3661, 0.0674, 0.5674], ["Ti", 0.2632, 0.8342, 0.8094], ["Ti", 0.5313, 0.8581, 0.7755], ["O", 0.3003, 0.4013, 0.4681], ["O", 0.9922, 0.1397, 0.4512], ["Ti", 0.2298, 0.4542, 0.5207], ["Ti", 0.7348, 0.4852, 0.4372], ["O", 0.1651, 0.5859, 0.5465], ["O", 0.9896, 0.4806, 0.2776], ["Ti", 0.6544, 0.3991, 0.7129], ["H", 0.3806, 0.972, 0.1905], ["H", 0.6677, 0.4033, 0.2636], ["H", 0.8749, 0.2147, 0.2644], ["H", 0.3747, 0.3554, 0.2102], ["H", 0.2359, 0.171, 0.908], ["H", 0.6287, 0.2966, 0.9159], ["H", 0.5981, 0.1804, 0.8706], ["H", 0.5877, 0.4512, 0.8542]]}, "structure_after_r2scan": {"lattice_angstrom": [[10.97, 0.0, 0.0], [-5.485, 9.5, 0.0], [0.0, 0.0, 26.443]], "sites_fractional": [["W", 0.2086, 0.664, 0.0622], ["S", 0.8749, 0.3322, 0.0033], ["S", 0.8756, 0.3312, 0.1213], ["W", 0.3758, 0.9973, 0.0626], ["S", 0.0425, 0.6658, 0.0031], ["S", 0.0421, 0.6638, 0.122], ["W", 0.2095, 0.1642, 0.0631], ["S", 0.8759, 0.8313, 0.0031], ["S", 0.8747, 0.8304, 0.122], ["W", 0.3753, 0.498, 0.0621], ["S", 0.0444, 0.1633, 0.0041], ["S", 0.0423, 0.1649, 0.1222], ["W", 0.5423, 0.8311, 0.0622], ["S", 0.2086, 0.4976, 0.0025], ["S", 0.2088, 0.4976, 0.1216], ["W", 0.543, 0.331, 0.062], ["S", 0.2088, 0.9975, 0.0035], ["S", 0.2087, 0.9969, 0.1219], ["W", 0.7087, 0.6644, 0.0622], ["S", 0.3751, 0.3303, 0.0029], ["S", 0.3774, 0.3321, 0.1213], ["W", 0.8758, 0.9976, 0.0626], ["S", 0.5421, 0.6645, 0.0028], ["S", 0.5419, 0.6643, 0.1215], ["W", 0.7084, 0.1639, 0.0621], ["S", 0.3754, 0.831, 0.0029], ["S", 0.3755, 0.8302, 0.1217], ["W", 0.8756, 0.4988, 0.0623], ["S", 0.5411, 0.1631, 0.003], ["S", 0.5431, 0.165, 0.1216], ["W", 0.0417, 0.8305, 0.0628], ["S", 0.7091, 0.4982, 0.0025], ["S", 0.7088, 0.4978, 0.1216], ["W", 0.0428, 0.3311, 0.0622], ["S", 0.7095, 0.9976, 0.0028], ["S", 0.7087, 0.9979, 0.1217], ["O", 0.8858, 0.8895, 0.5357], ["O", 0.1103, 0.7984, 0.7491], ["Ti", 0.0731, 0.3851, 0.3168], ["Ti", 0.7995, 0.2258, 0.7613], ["O", 0.1171, 0.7408, 0.8584], ["Ti", 0.0806, 0.6796, 0.2989], ["B", 0.6549, 0.9629, 0.578], ["O", 0.3784, 0.0275, 0.2296], ["N", 0.8341, 0.8089, 0.7981], ["B", 0.1136, 0.9008, 0.7189], ["O", 0.9309, 0.2907, 0.8251], ["N", 0.6769, 0.232, 0.8847], ["O", 0.3527, 0.8666, 0.5131], ["O", 0.4669, 0.4714, 0.3844], ["O", 0.587, 0.3189, 0.4042], ["Ti", 0.5562, 0.1304, 0.4152], ["O", 0.1071, 0.7874, 0.3554], ["Ti", 0.9882, 0.7651, 0.4117], ["O", 0.0341, 0.566, 0.6604], ["O", 0.9187, 0.3214, 0.6048], ["Ti", 0.875, 0.3247, 0.8892], ["Ti", 0.0631, 0.2291, 0.8631], ["N", 0.8004, 0.1738, 0.6941], ["N", 0.8817, 0.9644, 0.7012], ["O", 0.3357, 0.6553, 0.4375], ["Ti", 0.2378, 0.7131, 0.3971], ["N", 0.4238, 0.6086, 0.5314], ["O", 0.9677, 0.9175, 0.4041], ["Ti", 0.4441, 0.4928, 0.7813], ["O", 0.3659, 0.9008, 0.3037], ["O", 0.7055, 0.622, 0.5748], ["Ti", 0.791, 0.3735, 0.5952], ["Ti", 0.2222, 0.9286, 0.5173], ["O", 0.1607, 0.6205, 0.7811], ["O", 0.1908, 0.1027, 0.51], ["O", 0.4946, 0.6832, 0.7824], ["O", 0.491, 0.1148, 0.4769], ["O", 0.1778, 0.6023, 0.3386], ["Ti", 0.4464, 0.5506, 0.4405], ["O", 0.7223, 0.1416, 0.4191], ["Ti", 0.119, 0.6729, 0.5981], ["O", 0.4398, 0.3443, 0.5665], ["O", 0.2866, 0.773, 0.6326], ["O", 0.842, 0.5654, 0.7413], ["O", 0.989, 0.5135, 0.8972], ["N", 0.7788, 0.974, 0.5984], ["O", 0.4625, 0.2883, 0.696], ["O", 0.5634, 0.9815, 0.6101], ["Ti", 0.7452, 0.9909, 0.6698], ["O", 0.3584, 0.4364, 0.2325], ["O", 0.1574, 0.038, 0.7371], ["O", 0.0287, 0.0487, 0.5987], ["O", 0.6159, 0.9523, 0.5279], ["Ti", 0.1301, 0.4444, 0.7861], ["Ti", 0.226, 0.1251, 0.8035], ["Ti", 0.5376, 0.523, 0.5438], ["Ti", 0.8703, 0.9735, 0.7722], ["O", 0.3716, 0.8614, 0.74], ["O", 0.4222, 0.8555, 0.8304], ["O", 0.2885, 0.0086, 0.8179], ["O", 0.4088, 0.0619, 0.6701], ["Ti", 0.0652, 0.0596, 0.6679], ["O", 0.6698, 0.2799, 0.7599], ["B", 0.3085, 0.9105, 0.2584], ["O", 0.1877, 0.3218, 0.5663], ["N", 0.9757, 0.3978, 0.7389], ["O", 0.8232, 0.406, 0.4609], ["O", 0.1813, 0.7967, 0.2462], ["O", 0.7425, 0.3573, 0.2632], ["O", 0.5836, 0.5481, 0.8399], ["O", 0.2713, 0.446, 0.7516], ["Ti", 0.1072, 0.0682, 0.4402], ["Ti", 0.0168, 0.5954, 0.7275], ["Ti", 0.9156, 0.2526, 0.4369], ["O", 0.901, 0.5421, 0.5614], ["N", 0.0908, 0.6569, 0.4409], ["Ti", 0.995, 0.5402, 0.4936], ["O", 0.821, 0.6039, 0.3879], ["B", 0.4026, 0.9798, 0.3463], ["Ti", 0.5081, 0.0638, 0.5425], ["O", 0.6011, 0.5266, 0.745], ["Ti", 0.4727, 0.7754, 0.4946], ["O", 0.8678, 0.588, 0.8449], ["O", 0.5825, 0.5075, 0.4772], ["O", 0.583, 0.7501, 0.4525], ["O", 0.7267, 0.4016, 0.6549], ["Ti", 0.764, 0.625, 0.7987], ["O", 0.3698, 0.2978, 0.8011], ["O", 0.4035, 0.9192, 0.3922], ["Ti", 0.9778, 0.3233, 0.671], ["O", 0.8756, 0.6624, 0.479], ["B", 0.8975, 0.9727, 0.5757], ["N", 0.0818, 0.7985, 0.5607], ["B", 0.9938, 0.6199, 0.8668], ["O", 0.5708, 0.8714, 0.6973], ["B", 0.3362, 0.3808, 0.2802], ["B", 0.381, 0.1697, 0.6693], ["O", 0.0319, 0.3892, 0.4872], ["Ti", 0.8811, 0.7208, 0.5433], ["O", 0.0787, 0.239, 0.6772], ["Ti", 0.4238, 0.9054, 0.6701], ["Ti", 0.2586, 0.1986, 0.5702], ["O", 0.9986, 0.3408, 0.3799], ["O", 0.0707, 0.8817, 0.6706], ["O", 0.1917, 0.4037, 0.8499], ["Ti", 0.419, 0.289, 0.366], ["O", 0.2529, 0.1777, 0.3967], ["O", 0.2387, 0.3881, 0.3101], ["O", 0.1704, 0.1361, 0.8778], ["O", 0.6546, 0.2381, 0.5578], ["O", 0.8916, 0.6108, 0.2808], ["O", 0.0368, 0.1259, 0.8022], ["O", 0.1479, 0.9138, 0.4532], ["O", 0.454, 0.1211, 0.3493], ["O", 0.2679, 0.1602, 0.6423], ["O", 0.7207, 0.0149, 0.7833], ["O", 0.9464, 0.219, 0.9141], ["O", 0.4107, 0.3194, 0.298], ["O", 0.9608, 0.2232, 0.2833], ["B", 0.8655, 0.4775, 0.2721], ["O", 0.3529, 0.0644, 0.5656], ["Ti", 0.2527, 0.8267, 0.8076], ["Ti", 0.5213, 0.8546, 0.7743], ["O", 0.2835, 0.4009, 0.4661], ["O", 0.987, 0.1424, 0.4502], ["Ti", 0.2149, 0.4503, 0.5206], ["Ti", 0.724, 0.4875, 0.4372], ["O", 0.1541, 0.584, 0.5469], ["O", 0.9918, 0.4751, 0.2749], ["Ti", 0.6467, 0.3946, 0.7145], ["H", 0.3238, 0.0235, 0.2003], ["H", 0.6587, 0.3645, 0.2663], ["H", 0.8706, 0.1982, 0.269], ["H", 0.4285, 0.425, 0.2147], ["H", 0.2327, 0.1473, 0.9054], ["H", 0.6216, 0.2797, 0.8747], ["H", 0.6093, 0.1271, 0.8891], ["H", 0.5655, 0.4826, 0.867]]}, "definitions": "The barrier for holes is the channel's valence edge less the insulator's, and that for electrons is the insulator's conduction edge less the channel's. By our own rule, the glass's valence edge passes over one filled level for every 20 anions, which in oxides usually puts it 0.2 to 0.7 eV under the highest, and with nitrogen can put it further. Its conduction edge passes over up to as many empty levels that are spread over fewer than ten atoms.", "run_times": ["r²SCAN and HSE06 on the channel in our DFT code, 2 runs (3 to 12 atoms): 22 to 28 s each on 16 vCPUs (AMD EPYC, Intel Xeon).", "melt, quench and vibrations of the glass with PET-MAD, 6 runs (112 atoms): 1,031 to 2,638 s each on 4 vCPUs (AMD EPYC, Intel Xeon).", "r²SCAN relaxation of the glass in our DFT code, 6 runs (112 atoms): 287 to 1,018 s each on 16 vCPUs (AMD EPYC, Intel Xeon).", "levels of the glass in our DFT code, once with HSE06 and twice with dielectric-dependent PBE0, 6 runs (112 atoms): 287 to 1,979 s each on 16 vCPUs (AMD EPYC, Intel Xeon).", "melt and quench of the film with PET-MAD, 16 runs (138 atoms): 1,077 to 2,976 s each on 4 vCPUs (AMD EPYC, Intel Xeon).", "relaxation of the sheet on the film with PET-MAD and D3, 16 runs (174 atoms): 330 to 951 s each on 4 vCPUs (AMD EPYC, Intel Xeon).", "r²SCAN+rVV10 relaxation of the stack in our DFT code, 16 runs (174 atoms): 72 to 234 s each on 16 vCPUs (AMD EPYC, Intel Xeon)."]}